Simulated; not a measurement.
{"formula": "WS2", "space_group": "P6_3/mmc", "property": "point defect", "of": {"defect": "Nb on W's site"}, "method": {"name": "DD-RSH-CAM supercell at one k-point, with the atoms held where r²SCAN+rVV10 left them after a search in PBEsol, and corrected for its size", "program": "VASP 6.6.1, with our DFT code for the band gap and the permittivities, and pydefect 0.10.1 for the correction", "known_error": "Four deep acceptors' levels were 0.4 to 1.2 eV deeper than measured."}, "notes": ["Charges from +1 to −1 were calculated, in a supercell of 54 atoms whose images lie 9.5 Å apart. There, at one mean-value k-point, away from Γ, VASP relaxed eight defect structures with PBEsol, and then, with r²SCAN+rVV10, the best at each charge that the defect held. A relaxation stops, often at its first step in the second functional, once it is predicted to gain under 4 meV more in the first or 8 meV in the second, and that gain is counted. One that runs out of steps may have up to 50 meV left. The size correction (after Kumagai and Oba) uses a static permittivity of 5.2 to 13.2 by axis.", "Where Nb has a partly filled d or f shell, its levels are less sure, since its structures and spins are r²SCAN's, and a hybrid too can misplace such a shell.", "Only the nearest neighbours are listed, so longer bonds may be left out.", "The remaining notes are on the crystal's structure and ground state.", "A crystal with this formula and space group has been made, but this one began from another, predicted structure, and needn't have the same arrangement of atoms.", "The gap in r²SCAN+rVV10 is typically 20 to 30% too narrow, by our tests."], "caution": "Some of these results are doubtful; see the notes after them.", "values": {"host_band_gap_eV": 1.7, "stable_charges": [0, -1], "transition_levels": [{"charges": "0/-1", "above_valence_band_eV": null, "below_conduction_band_eV": null}]}, "structure": {"cell": {"a": 3.173, "c": 12.623}, "sites": [["W", "2b", 0, 0, 0.25], ["S", "4f", "1/3", "2/3", 0.1263]], "relaxed_in": "r²SCAN+rVV10", "starting_structure": "a calculated one from the Open Quantum Materials Database"}, "ground_state": {"method": "r²SCAN+rVV10", "program": "our DFT code", "energy_above_hull_meV_per_atom": 6, "magnetic_order": "none"}, "notes_on_the_results": {"notes": ["VASP then ran DD-RSH-CAM on three of the defect's structures and on the perfect cell, with the atoms held. Those are the states that were stable in r²SCAN or might become so, and the hybrid hasn't tested any other charge. The valence-band top is the perfect cell's highest level, moved by r²SCAN's step from its k-point to the true top, and the gap of 1.7 eV is DD-RSH-CAM's by our DFT code. These values leave out spin–orbit coupling, which narrows the ground state's gap by 0.06 eV. DD-RSH-CAM's share of exact exchange falls from 100% at short range to 10% at long range, which is the inverse of the crystal's electronic permittivity, and is half way between at 0.3 Å. Where a band edge is made of d levels whose shell isn't full, DD-RSH-CAM's gap can be far too wide: by 1 to 3 eV in the monoxides from MnO to NiO (Liu et al., 2020, J. Phys.: Condens. Matter 32, 015502). In our tests it is 0.7 eV too wide in TiO₂, whose shell is empty, and in LiCoO₂, whose cobalt has no moment, it is 6.5 eV where HSE06 gives 4.2.", "A carrier is widely spread in the hybrid. In so small a cell its exchange with itself and the size correction then make its level too deep, so that isn't settled. In our tests such acceptors came out 0.15 to 0.35 eV deeper than measured.", "As the Fermi level rises through the gap, the defect's charge goes from 0 to −1. (0/−1) isn't settled, and came out 0.30 eV above the valence-band top and 1.40 eV below the conduction-band bottom. No positive state was found to be stable in the gap (though the crossing (+1/0) lies only 0.03 eV inside the valence band).", "Counting from the valence-band top, the study from r²SCAN+rVV10's energies, in HSE06's gap of 1.7 eV, has (0/−1) shallow, about 0.1 eV from the valence-band top by a hydrogen-like model.", "At a charge of 0, with one unpaired electron, it has 6 S at 2.45 Å, where W had 6 S at 2.41 Å. At a charge of −1, it has 6 S at 2.45 Å, where W had 6 S at 2.41 Å.", "At a charge of 0 a carrier has a wide orbital, which in so small a cell gains up to 0.18 eV too much by exchange with itself, so it may be bound that much less.", "The remaining notes are on the crystal's structure and ground state.", "The crystal lies 6 meV per atom above another structure of this formula, a measured one (COD 9012191) in space group P6_3/mmc too but with its atoms arranged differently."]}, "run_times": {"this_property": ["Our DFT code, r²SCAN DFPT permittivity and Born charges with their ground state (6 atoms, 243 k-points, further k-points of its own for the field's response): 26 s on 4 vCPUs (AMD EPYC).", "Our DFT code, RPA@r²SCAN dielectric matrix at one q-point with its ground state (6 atoms, 9 k-points, 988 empty bands, 150 eV screening cutoff): 8 s on 16 vCPUs (AMD EPYC).", "Our DFT code, DD-RSH-CAM single point (6 atoms, 243 k-points): 24 s on 16 vCPUs (AMD EPYC).", "Our DFT code, DD-RSH-CAM's screened stand-in single point with band energies (6 atoms, 243 k-points, bands at 4 k-points): 42 s on 16 vCPUs (AMD EPYC).", "Our DFT code, r²SCAN single point, 2 runs (6 atoms): 3 s (98 k-points) and 4 s (432 k-points) on 4 vCPUs (AMD EPYC).", "Our DFT code, r²SCAN single point with band energies, 4 runs (6 atoms): from 3 s (98 k-points, bands at 14 k-points) to 6 s (243 k-points, bands at 4 k-points) on 4 vCPUs (AMD EPYC), summing to 19 s.", "Our DFT code, HSE06 single point with band energies (6 atoms, 243 k-points, bands at 4 k-points): 52 s on 16 vCPUs (AMD EPYC).", "Our DFT code, r²SCAN DFPT Γ-point phonons, permittivity and Born charges with their ground state (6 atoms, 243 k-points, further k-points of its own for the field's response): 17 s on 16 vCPUs (AMD EPYC).", "pydefect, finite-size charge corrections, 10 runs: 2 to 3 s each on 4 vCPUs, summing to 27 s.", "Its runs, timed or not, include those on the perfect crystal, and the semilocal search for the defect's structures."]}}